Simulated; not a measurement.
{"formula": "Li2Tl", "space_group": "Cmcm", "property": "plasma frequency and Fermi velocity", "method": {"name": "r²SCAN", "program": "The DFT code and BoltzTraP2 26.3.1", "known_error": "In our tests on 28 metals, its plasma frequencies missed the measured ones by 13% in the median and were mostly too high, most of all in the magnets Fe and FeSn, at 1.7 and 2.6 times the measured."}, "notes": ["BoltzTraP2 interpolated the bands from 754 irreducible k-points. The sums over the Fermi surface are at 300 K, without spin–orbit coupling. The plasma frequency is Drude's, unscreened. All electrons are taken to have one mean free path λ, which isn't calculated. Correlations that make electrons heavier are left out."], "caution": "The crystal's structure or ground state is in some doubt; see the notes after the results.", "values": {"plasma_frequency_eV": 5.66, "rms_fermi_velocity_1e5_m_per_s": 9.2, "resistivity_times_mean_free_path_1e-16_ohm_m2": 14.7, "lowest_plasma_frequency_eV": 4.62, "highest_plasma_frequency_eV": 6.57, "resistivity_times_mean_free_path_along_best_axis_1e-16_ohm_m2": 11.4, "resistivity_times_mean_free_path_along_worst_axis_1e-16_ohm_m2": 20.6}, "structure": {"cell": {"a": 4.724, "b": 10.07, "c": 4.78}, "sites": [["Li", "4c", 0, 0.0835, 0.25], ["Li", "4c", 0, 0.7424, 0.25], ["Tl", "4c", 0, 0.405, 0.25]], "relaxed_in": "r²SCAN", "starting_structure": "a calculated one from the Materials Project"}, "ground_state": {"method": "r²SCAN", "program": "dft", "energy_above_hull_meV_per_atom": 0, "magnetic_order": "none"}, "notes_on_the_results": {"notes": ["The plasma frequency is 6.57 eV along c, 5.62 along a and 4.62 along b, with a root mean square of 5.66.", "The resistivity times λ is 11.4 × 10⁻¹⁶ Ω m² along c, 14.9 along a and 20.6 along b, with a harmonic mean of 14.7.", "The remaining notes are on the crystal's structure and ground state.", "Learned potentials relaxed some other structures of this formula and put them higher, and DFT didn't calculate them, so one may still be lower."]}, "run_times": {"this_property": ["r²SCAN single point with band energies (6 atoms, 420 k-points, bands at 117 k-points): 8 s on 4 vCPUs (AMD EPYC).", "r²SCAN single point with band energies, 4 runs (6 atoms, 420 k-points): from 6 s to 7 s (both of those: bands at 320 k-points) on 16 vCPUs (AMD EPYC), summing to 26 s.", "BoltzTraP2, band interpolation and Boltzmann transport, 3 runs (6 atoms, 4 bands): from 8 s (117 irreducible k-points) to 13 s (754 irreducible k-points) on 4 vCPUs (AMD EPYC), summing to 30 s.", "Together these used 9.5 vCPU-minutes."]}}